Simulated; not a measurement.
{"formula": "K3AuCl6", "space_group": "P2_1/c", "property": "orbital make-up of the electronic states", "method": {"name": "r²SCAN+rVV10, with Löwdin's projections of the states", "program": "our DFT code", "known_error": "In our tests on 61 crystals, our DFT code and VASP agreed within 0.05 eV on a centre and 1 point on a share nine times in ten, but another choice of orbitals often changes a share by 10 to 60% of itself, and typically moves a centre by 0.1 eV, or by 0.3 for an early metal's d and 0.7 for a metal's p."}, "notes": ["Our DFT code projects the states on free atoms' orbitals, made orthogonal by Löwdin's method, and our own script averages over energy, so counts and shares are approximate.", "A shell's centre is the mean energy of the middle 80% of its filled states, over all its element's atoms, and its marks are the means around their 10% and 90% points. Its count includes its share of the bonds, so a formally empty shell has one too.", "Energies are from the valence-band top, and states are counted down to −12 eV, or −17 for K 3p and Cl 3p. A shell may have gaps between its marks, so its centre is a mean and needn't be a level. Weight in a distant band can pull a mark far out, and the centre too.", "The shares of the highest filled and the lowest empty state are means over any states that are degenerate with them. Those within 0.3 eV can differ, since a flatter band nearby can outweigh that state.", "The rest of the states lies in shells that aren't named, such as most elements' outer s, or in no orbital, as between the atoms. Most metals' empty p shells aren't projected on, so their neighbours' counts and shares take in part of that weight.", "These states are calculated without spin–orbit coupling, which would split Au 5d.", "The remaining notes are on the crystal's structure and ground state.", "In our tests on compounds of Rh, Ir, Pd, Pt or Au with oxygen or a halogen, the gap in r²SCAN+rVV10 was typically 30 to 50% narrower than HSE06's, which may itself be too wide."], "caution": "The crystal's structure or ground state is in some doubt; see the notes after the results.", "values": {"filled_shells": {"K 3p": {"electrons_per_atom": 6.0, "centre_eV": -11.48, "lower_mark_eV": -11.8, "upper_mark_eV": -11.3}, "Au 5d": {"electrons_per_atom": 9.0, "centre_eV": -3.68, "lower_mark_eV": -5.6, "upper_mark_eV": -1.0}, "Cl 3p": {"electrons_per_atom": 5.6, "centre_eV": -1.44, "lower_mark_eV": -4.1, "upper_mark_eV": -0.2}}, "shares_within_0.3_eV_of_the_valence_band_top_percent": {"Cl 3p": 95, "Au 5d": 3, "the rest": 2}, "shares_within_0.3_eV_of_the_conduction_band_bottom_percent": {"Cl 3p": 64, "Au 5d": 31, "the rest": 5}, "shares_of_the_highest_filled_state_percent": {"Cl 3p": 94, "Au 5d": 5, "the rest": 1}, "shares_of_the_lowest_empty_state_percent": {"Cl 3p": 64, "Au 5d": 31, "the rest": 4}}, "structure": {"cell": {"a": 4.12, "b": 8.656, "c": 15.587, "beta": 95.37}, "sites": [["K", "2a", 0, 0, 0], ["K", "4e", 0.0247, 0.2366, 0.725], ["Au", "2d", 0.5, 0, 0.5], ["Cl", "4e", 0.1029, 0.0846, 0.3962], ["Cl", "4e", 0.4592, 0.5315, 0.6768], ["Cl", "4e", 0.4999, 0.739, 0.9341]], "relaxed_in": "r²SCAN+rVV10", "starting_structure": "a calculated one from the Alexandria database"}, "ground_state": {"method": "r²SCAN+rVV10", "program": "our DFT code", "energy_above_hull_meV_per_atom": 32, "magnetic_order": "none"}, "notes_on_the_results": {"notes": ["The highest energy at which K 3p holds most of the states is −11.13 eV, and the next band begins 5.30 eV above that.", "The remaining notes are on the crystal's structure and ground state.", "The crystal's relaxation moved far from the starting structure."]}, "run_times": {"this_property": ["Our DFT code, r²SCAN+rVV10 single point with density of states (20 atoms, 54 k-points, 392-point k-mesh for the density of states): 74 s on 16 vCPUs (Intel Xeon)."]}}